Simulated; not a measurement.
{"formula": "LiSrAl3N4", "space_group": "P-1", "property": "relaxed structure and ground state", "method": {"name": "HSEsol", "program": "dft", "in_general": "The crystal is relaxed with density functional theory in a plane-wave PAW code, using HSEsol, a hybrid of PBEsol with a quarter of exact exchange at short range, with spin. DFT starts from a learned potential's guess (PET-MAD or PET-OMat) where that lies near the starting structure, and from the starting structure too where the guess goes far. A few collinear magnetic orders are tried wherever a moment survives, and the relaxation keeps the starting symmetry unless such an order lowers it. All this is at 0 K, for perfectly ordered crystals, without zero-point energy, spin–orbit coupling, a Hubbard U or long-range dispersion forces. Here r²SCAN relaxes each crystal first and searches its magnetic orders. HSEsol then relaxes it again on a coarser k-mesh, and its energy is corrected to the usual mesh by the change that r²SCAN shows between the two. In HSE06, where we tested it, that leaves an error of about 2 meV per atom in an insulator, and up to 20 in a metal. Where both functionals give a crystal no moments and a gap of over 0.15 eV, and r²SCAN shows that the coarser mesh displaces its structure, that is corrected in the same way.", "caveats": ["HSEsol keeps HSE06's screening length, which HSE06's authors chose partly by its agreement with 13 solids' measured band gaps, and this crystal may have been among them."]}, "structure": {"cell": {"a": 5.796, "b": 7.418, "c": 9.847, "alpha": 83.61, "beta": 76.82, "gamma": 79.58}, "sites": [["Li", "2i", 0.0326, 0.1754, 0.387], ["Li", "2i", 0.2921, 0.3194, 0.8551], ["Sr", "2i", 0.4769, 0.1158, 0.1284], ["Sr", "2i", 0.4961, 0.3661, 0.3728], ["Al", "2i", 0.031, 0.9388, 0.1246], ["Al", "2i", 0.0519, 0.4542, 0.6234], ["Al", "2i", 0.0625, 0.7033, 0.8671], ["Al", "2i", 0.3207, 0.0569, 0.6], ["Al", "2i", 0.3253, 0.5595, 0.1019], ["Al", "2i", 0.3318, 0.7921, 0.3525], ["N", "2i", 0.1164, 0.416, 0.2207], ["N", "2i", 0.1281, 0.1447, 0.9954], ["N", "2i", 0.1511, 0.6326, 0.4719], ["N", "2i", 0.1586, 0.9085, 0.7385], ["N", "2i", 0.3031, 0.7912, 0.167], ["N", "2i", 0.331, 0.2953, 0.6441], ["N", "2i", 0.3381, 0.0244, 0.4108], ["N", "2i", 0.3486, 0.5686, 0.9072]], "relaxed_in": "HSEsol", "starting_structure": "a calculated one from the Materials Project", "before_relaxation": {"space_group": "P-1", "cell": {"a": 5.885, "b": 7.531, "c": 9.998, "alpha": 83.58, "beta": 76.82, "gamma": 79.55}, "sites": [["Li", "2i", 0.0327, 0.1745, 0.3875], ["Li", "2i", 0.2906, 0.3201, 0.8559], ["Sr", "2i", 0.4762, 0.1165, 0.1283], ["Sr", "2i", 0.4975, 0.3653, 0.3737], ["Al", "2i", 0.0309, 0.9382, 0.1246], ["Al", "2i", 0.052, 0.4543, 0.6234], ["Al", "2i", 0.0642, 0.7037, 0.867], ["Al", "2i", 0.3211, 0.0572, 0.6], ["Al", "2i", 0.3244, 0.559, 0.1023], ["Al", "2i", 0.3319, 0.7915, 0.3521], ["N", "2i", 0.1137, 0.4163, 0.2202], ["N", "2i", 0.1263, 0.1449, 0.9961], ["N", "2i", 0.1512, 0.6319, 0.4711], ["N", "2i", 0.1591, 0.9097, 0.7389], ["N", "2i", 0.302, 0.7906, 0.1673], ["N", "2i", 0.3308, 0.2953, 0.644], ["N", "2i", 0.338, 0.0226, 0.4116], ["N", "2i", 0.3492, 0.5691, 0.9077]]}}, "values": {"volume_Å3_per_atom": 11.23, "density_g_per_cm3": 3.8, "formation_energy_eV_per_atom": -1.329, "band_gap_eV": 4.03, "least_direct_gap_eV": 4.34, "magnetic_order": "none"}, "notes_on_the_results": {"notes": ["Relaxed LiSrAl₃N₄: space group P-1, 36 atoms in the primitive cell, 11.23 Å³ per atom, 3.80 g/cm³", "Neighbours: Li1 and Li2 have 4 N at 1.96 to 2.32 Å [LiN₄, with angles of 89 to 122°]. Sr1 and Sr2 have 8 N at 2.61 to 2.96 Å [SrN₈ cube; more N from 3.52 Å]. Al1 and Al4 have 4 N at 1.85 to 1.95 Å and 2 Al at 2.60 to 2.62 Å [AlN₄, with angles of 94 to 120°]. Al2, Al3, Al5 and Al6 have 4 N at 1.86 to 1.95 Å and 1 Al at 2.61 to 2.62 Å [AlN₄, with angles of 93 to 119°]. N1 and N3 have 3 Al at 1.86 to 1.94 Å, 1 Li at 2.08 to 2.32 Å and 2 Sr at 2.64 to 2.88 Å. N2, N4, N6, N7 and N8 have 3 Al at 1.85 to 1.95 Å, 1 Li at 1.96 to 2.07 Å and 2 Sr at 2.61 to 2.85 Å. N5 has 3 Al (1 at 1.85 and 2 at 1.87 Å), 1 Li at 2.31 Å and 2 Sr at 2.73 and 2.96 Å. The shortest Li–Al distance is 2.67 Å, Sr–Al 3.07 Å, Sr–Sr 3.15 Å, Li–Sr 3.19 Å and Li–Li 3.25 Å.", "Formation energy: −1.329 eV per atom, from bcc Li (space group Im-3m), fcc Sr (space group Fm-3m, ferromagnetic in the lowest state that our search found in HSEsol, unlike the real metal), fcc Al (space group Fm-3m) and N₂ molecules.", "Magnetism: no moments.", "r²SCAN had relaxed the crystal to 11.48 Å³ per atom.", "Band gap (HSEsol): 4.03 eV, indirect, from a point near k = (0.13, 0.32, 0.5) to the zone-boundary point k = (0.5, 0.5, 0.5). The least direct gap is 4.34 eV, at a point near k = (0.24, 0.4, 0.53). On this structure r²SCAN's gap is 3.47 eV, and its least direct gap is 3.68 eV. Here k is in the reciprocal axes of the conventional cell."]}, "run_times": {"this_calculation": ["The learned potential PET-MAD, first guess at the structure, which DFT may not use (36 atoms): 16 s on 4 vCPUs (AMD EPYC).", "r²SCAN single point, 2 runs (36 atoms): 17 s (12 k-points) and 25 s (24 k-points, spin-polarised) on 4 vCPUs (Intel Xeon).", "r²SCAN single point, 2 runs (36 atoms): 23 s (100 k-points) and 49 s (108 k-points) on 16 vCPUs (Intel Xeon).", "r²SCAN relaxation (36 atoms, 24 k-points, 5 steps): 12 s on 16 vCPUs (AMD EPYC).", "HSEsol relaxation (36 atoms, 12 k-points, 6 steps): 8.6 min on 16 vCPUs (AMD EPYC).", "r²SCAN single point with band energies, 3 runs (36 atoms, 30 k-points): from 9 s (bands at 30 k-points) to 37 s (bands at 118 k-points) on 16 vCPUs, summing to 67 s.", "HSEsol single point with band energies (36 atoms, 18 k-points, bands at 3 k-points): 2.1 min on 16 vCPUs (AMD EPYC).", "Together these used 3.6 vCPU-hours."]}}